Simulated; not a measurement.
{"formula": "Ni4Sn3Sb9", "space_group": "Cm", "property": "Mössbauer parameters", "of": {"nucleus": "119Sn"}, "method": {"name": "r²SCAN", "program": "dft", "known_error": "In our tests its isomer shifts missed 27 measured ones by 0.12 mm/s on average, and its splittings were typically a quarter off, and too large for tin(II)."}, "notes": ["The parameters are for atoms at rest. Velocities are for the γ ray of 23.87 keV. The splitting has the sign of eQVzz, for the excited level's tabulated quadrupole moment Q of −132 mb (Stone, IAEA, INDC(NDS)-0833, 2021). A site's number counts its element's sites in the structure's order.", "The isomer shift is against CaSnO₃ or SnO₂, from the density at the nucleus by a straight line that is fitted to the measured shifts of 27 sites. How well it ranks similar crystals hasn't been tested.", "Spin–orbit coupling is left out, which can move the gradients at and beside Sn and Sb. In our tests it moved some heavy elements' by next to nothing, and Bi's in Bi₂Se₃ by over half.", "Where the asymmetry is near 1, the signs and Vzz's axis say little.", "The remaining notes are on the crystal's structure and ground state.", "r²SCAN puts grey tin, the reference for Sn, about 0.1 eV per atom too far below white tin, the metal (against the real difference in Mehl et al., arXiv:2010.07168). So a metal's formation energy can be about 0.1 eV too high for each Sn atom, as our fit to measured intermetallics also finds, with a wide scatter. That changes its energy above the hull only where elemental Sn is a competing phase."], "structure": {"cell": {"a": 12.875, "b": 9.233, "c": 9.091, "beta": 134.96}, "sites": [["Ni", "4b", 0, 0.2469, 0], ["Ni", "4b", 0.0024, 0.2503, 0.5054], ["Sn", "2a", 0.5858, 0, 0.1772], ["Sn", "2a", 0.5839, 0, 0.4915], ["Sn", "2a", 0.9148, 0, 0.5074], ["Sb", "2a", 0.9115, 0, 0.8187], ["Sb", "4b", 0.0938, 0.3369, 0.8455], ["Sb", "4b", 0.2505, 0.1582, 0.6695], ["Sb", "4b", 0.252, 0.1594, 0.3381], ["Sb", "4b", 0.4115, 0.3355, 0.1646]], "relaxed_in": "r²SCAN", "starting_structure": "a calculated one from the Materials Project"}, "values": {"sites": {"Sn1": {"isomer_shift_mm_per_s": 2.26, "quadrupole_splitting_mm_per_s": 0.3, "Vzz_1e21_V_per_m2": -3.13, "asymmetry": 0.94, "Vzz_axis": "along b"}, "Sn2": {"isomer_shift_mm_per_s": 2.27, "quadrupole_splitting_mm_per_s": -0.95, "Vzz_1e21_V_per_m2": 10.8, "asymmetry": 0.6, "Vzz_axis": "at 79° to its shortest bond (to Ni)"}, "Sn3": {"isomer_shift_mm_per_s": 2.25, "quadrupole_splitting_mm_per_s": 0.67, "Vzz_1e21_V_per_m2": -7.42, "asymmetry": 0.73, "Vzz_axis": "along b"}}, "mean_isomer_shift_mm_per_s": 2.26}, "ground_state": {"method": "r²SCAN", "program": "dft", "energy_above_hull_meV_per_atom": 18, "magnetic_order": "none"}, "notes_on_the_results": {"notes": ["At Sn1, a coarser mesh of k-points changes the quadrupole splitting by 0.01 mm/s.", "By Löwdin's projections, Sn1's valence shell holds 1.57 s and 2.63 p electrons, of which the p orbital along the axis of Vzz holds 0.92 electrons, and the two across it 0.85 each on average; Sn2's valence shell holds 1.59 s and 2.61 p electrons, of which the p orbital along the axis of Vzz holds 0.79 electrons, and the two across it 0.91 each on average; Sn3's valence shell holds 1.59 s and 2.63 p electrons, of which the p orbital along the axis of Vzz holds 0.96 electrons, and the two across it 0.84 each on average. These counts move charge from anions to cations, so they compare only between sites with like neighbours, and to about 0.03 electron. In our tests an imbalance of under 0.2 electron followed the gradient poorly. In a few test crystals an s electron was worth about +3.6 mm/s of shift, and a p electron −0.4."]}, "run_times": {"this_property": ["r²SCAN single point with electric field gradients, 2 runs (16 atoms): 51 s (500 k-points) and 76 s (256 k-points) on 16 vCPUs.", "r²SCAN single point (16 atoms, 256 k-points): 83 s on 16 vCPUs (Intel Xeon).", "Together these used 56 vCPU-minutes."]}}